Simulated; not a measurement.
{"formula": "Cs3Pa2O5F2", "space_group": "I4/mmm", "property": "relaxed structure and formation energy", "method": {"name": "r²SCAN", "program": "dft", "known_error": "On compounds of Pa to Cm in our tests, with or without rVV10, it missed over 50 measured formation enthalpies by 0.07 to 0.08 eV per atom and 147 volumes by 2.2% on average. Its competing phases and elements may have used any of our builds. Put on one zero, their energies agreed within 0.13 meV per atom in nine of ten, but about one magnetic run in fifty ended in another state."}, "notes": ["A learned potential took the relaxation's first steps, and DFT finished it. No distortion of lower symmetry was looked for, except any that an order of spins or orbitals brings, so the crystal may be unstable against one.", "The values with spin–orbit coupling rest on a further run, with no atom moved and the spins started along c. All the others leave it out. With Pa to Cm we haven't tested the coupling's effect on the formation energy against measurement, and it can differ much between functionals and between programs.", "The hull is built from a list of measured and predicted phases of these elements, in the same method. Most of those were relaxed by a learned potential and then loosely by DFT, which in a few left the potential's cell as it was.", "In our tests the cohesive energies of Th to Cm missed by up to 1 eV per atom.", "A label such as Cs1 counts that element's sites, in the structure's order.", "The formation energy is relative to bcc Cs, tetragonal Pa, O₂ molecules and F₂ molecules.", "Our list of phases has no other structure of this formula, so none was compared.", "Few compounds of Pa have been made, so a missing competing phase is likelier than usual.", "A partly filled 5f shell has several states in r²SCAN, and a calculation can end in one that is up to 0.1 eV per atom above the lowest, with another gap and another ranking of the magnetic orders.", "The moments on protactinium are the spins alone, without the orbital moment, which opposes the spin and is usually as large or larger. The real moments on protactinium, and their order, may be quite different, or they may vanish.", "Protactinium has no stable isotope, so this crystal is radioactive.", "r²SCAN can give a metal moments that are too large, or that the real one lacks, and can choose the wrong order."], "caution": "Some of these results are doubtful; see the notes after them.", "structure": {"cell": {"a": 4.426, "c": 24.673}, "sites": [["Cs", "2a", 0, 0, 0], ["Cs", "4e", 0, 0, 0.1885], ["Pa", "4e", 0, 0, 0.4102], ["O", "2b", 0, 0, 0.5], ["O", "8g", 0, 0.5, 0.0965], ["F", "4e", 0, 0, 0.3146]], "relaxed_in": "r²SCAN", "before_relaxation": {"source": "a calculated one from the Alexandria database", "space_group": "I4/mmm", "cell": {"a": 4.454, "c": 24.977}, "sites": [["Cs", "2a", 0, 0, 0], ["Cs", "4e", 0, 0, 0.1873], ["Pa", "4e", 0, 0, 0.4108], ["O", "2b", 0, 0, 0.5], ["O", "8g", 0, 0.5, 0.0955], ["F", "4e", 0, 0, 0.3156]]}}, "values": {"formation_energy_eV_per_atom": -3.258, "energy_above_hull_meV_per_atom": 29, "cohesive_energy_eV_per_atom": 5.82, "band_gap_eV": 0.0, "states_at_fermi_level_per_eV_per_atom": 0.9, "unenhanced_sommerfeld_coefficient_mJ_per_K2_per_mol_of_atoms": 2.11, "density_g_per_cm3": 6.73, "volume_Å3_per_atom": 20.14, "magnetic_order": "antiferromagnetic", "kind_of_order_is_decided_in_this_method": false, "net_moment_μB_per_formula_unit": 0.0, "formation_energy_with_spin_orbit_eV_per_atom": -3.268, "band_gap_with_spin_orbit_eV": 0.0, "states_at_fermi_level_with_spin_orbit_per_eV_per_atom": 0.9, "dimensions_of_bonding": 3, "is_polar": false, "nearest_neighbours_Å": {"Pa–O": 2.22, "Pa–F": 2.36, "Cs–F": 3.11, "Cs–O": 3.13}, "neighbours": {"Cs1": "12 O (4 at 3.13 and 8 at 3.25 Å) [CsO₁₂ cuboctahedron]", "Cs2": "5 F (1 at 3.11 and 4 at 3.13 Å) and 4 O at 3.17 Å", "Pa": "5 O at 2.22 Å and 1 F at 2.36 Å [PaO₅F octahedron, angles 86 to 94°]", "O1": "2 Pa at 2.22 Å (180° apart) and 4 Cs at 3.13 Å", "O2": "2 Pa at 2.22 Å (172° apart) and 4 Cs (2 at 3.17 and 2 at 3.25 Å)", "F": "1 Pa at 2.36 Å and 5 Cs (1 at 3.11 and 4 at 3.13 Å)"}, "shortest_distances_of_other_pairs_Å": {"Cs–Pa": 3.83}, "lowest_mixture_of_other_formulas": [{"formula": "CsPaO3", "space_group": "Fd-3m", "share_of_atoms": 0.417, "formation_energy_eV_per_atom": -3.303, "structure_is_from": "our own calculations"}, {"formula": "CsF", "space_group": "Fm-3m", "share_of_atoms": 0.333, "formation_energy_eV_per_atom": -2.856, "structure_is_from": "the Materials Project"}, {"formula": "PaO2", "space_group": "Fm-3m", "share_of_atoms": 0.25, "formation_energy_eV_per_atom": -3.833, "structure_is_from": "the Materials Project"}], "energy_above_that_mixture_meV_per_atom": 29}, "notes_on_the_results": {"notes": ["The states at the Fermi level are averaged over about 0.1 eV. Its bands overlap so little that this average may be what gives it most of them, so they and the Sommerfeld coefficient are only rough.", "Through its 5 O and 1 F, Pa shares corners with 5 Pa (Pa–O–Pa 172 to 180°). That count leaves out Cs.", "The magnetic order is undecided, since the lowest states are too close to rank with confidence.", "Any gap is under 0.05 eV, as the valence and conduction bands touch or nearly do. r²SCAN puts the filled 5f levels of protactinium too high and the empty ones too low, which can close a gap. Such salts are usually insulators, so the real crystal may well have a gap."]}, "run_times": {"relaxation_and_ground_state": ["The learned potential PET-MAD, first guess at the structure, which DFT may not use (12 atoms): 10 s on 4 vCPUs (Intel Xeon).", "r²SCAN single point, 13 runs: from 9 s (12 atoms, 100 k-points, light settings) to 45 s (24 atoms, 50 k-points, spin-polarised, light settings) on 4 vCPUs (Intel Xeon), summing to 4.3 min.", "r²SCAN single point, 6 runs (spin-polarised): from 15 s (24 atoms, 64 k-points, light settings) to 36 s (24 atoms, 200 k-points) on 16 vCPUs (Intel Xeon), summing to 2.2 min.", "r²SCAN relaxation (12 atoms, 144 k-points, spin-polarised, 6 steps): 15 s on 16 vCPUs (Intel Xeon).", "r²SCAN single point with band energies (24 atoms, 200 k-points, bands at 103 k-points, spin-polarised): 41 s on 16 vCPUs (AMD EPYC).", "r²SCAN single point with density of states (24 atoms, 60 k-points, 480-point k-mesh for the density of states, spin-polarised): 63 s on 16 vCPUs (Intel Xeon).", "r²SCAN+SOC single point with density of states (24 atoms, 60 k-points, 480-point k-mesh for the density of states): 18 min on 16 vCPUs (Intel Xeon).", "Together these used 6.3 vCPU-hours."]}}